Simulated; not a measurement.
{"formula": "Pd5Al2", "space_group": "Ibam", "property": "Bader charges", "method": {"name": "r²SCAN, with Bader's analysis of the density", "program": "our DFT code", "known_error": "In our tests on over 100 crystals, our DFT code's and VASP's mean charges of an element differed by 0.01 e in the median, and by about 0.3 e at most, in perchlorates, where our DFT code's match a calculation with all the electrons."}, "notes": ["Sites are numbered by element in the order of the structure's list, and are given only where an element's atoms differ by 0.05 e or more.", "A Bader charge is not an oxidation state: in a salt it's usually smaller, and in an alloy it also counts how the atoms share the space.", "Our own script averages the atoms' charges, and gives any maximum of the density on a bond between two like atoms of a non-metal or metalloid to those atoms.", "Electrons between the atoms, as in an electride, count as an atom's unless the density has a maximum there."], "caution": "The crystal's structure or ground state is in some doubt; see the notes after the results.", "values": {"mean_charges_e": {"Pd": -0.76, "Al": 1.91}, "charges_of_unlike_sites_e": {"Pd1": -0.77, "Pd2": -0.86, "Pd3": -0.66}, "mean_basin_volumes_Å3": {"Pd": 18.2, "Al": 6.1}}, "structure": {"cell": {"a": 6.183, "b": 12.155, "c": 5.488}, "sites": [["Pd", "4a", 0, 0, 0.25], ["Pd", "8g", 0, 0.2304, 0.25], ["Pd", "8j", 0.1597, 0.4136, 0], ["Al", "8j", 0.2314, 0.6239, 0]], "relaxed_in": "r²SCAN", "starting_structure": "a calculated one from the Alexandria database"}, "ground_state": {"method": "r²SCAN", "program": "our DFT code", "energy_above_hull_meV_per_atom": 36, "magnetic_order": "none"}, "notes_on_the_results": {"notes": ["The remaining notes are on the crystal's structure and ground state.", "The crystal lies 36 meV per atom above another structure of this formula, one built by analogy with a form of Pd₅Ga₂, in space group Pnma."]}, "run_times": {"this_property": ["Our DFT code, r²SCAN single point with Bader charges (14 atoms, 432 k-points): 18 s on 16 vCPUs (AMD EPYC)."]}}